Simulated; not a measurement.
{"formula": "LuAuSn", "space_group": "F-43m", "property": "spin–orbit splittings at the band edges", "method": {"name": "r²SCAN with spin–orbit coupling", "program": "dft", "known_error": "In our tests on 11 semiconductors with no atom heavier than tellurium, r²SCAN's split-off energies were typically 5% under the measured ones (in Carrier and Wei, arXiv:cond-mat/0403409), while its gaps are usually too narrow, and its spin splittings have had only one test against measurement (Sakano et al., arXiv:1205.3005)."}, "notes": ["The bands, and so the gap, were made self-consistent with spin–orbit coupling, with no atom moved.", "The remaining notes are on the crystal's structure and ground state.", "In an intermetallic compound, boride, carbide or silicide of a transition metal, the gap in r²SCAN can be too wide as well as too narrow."], "values": {"r²SCAN_gap_without_the_coupling_eV": 0.07, "r²SCAN_gap_with_the_coupling_eV": 0.0}, "structure": {"cell": {"a": 6.603}, "sites": [["Lu", "4a", 0, 0, 0], ["Au", "4c", 0.25, 0.25, 0.25], ["Sn", "4b", 0.5, 0.5, 0.5]], "relaxed_in": "r²SCAN", "starting_structure": "a measured one from the Crystallography Open Database"}, "ground_state": {"method": "r²SCAN", "program": "dft", "energy_above_hull_meV_per_atom": 0, "magnetic_order": "none"}, "notes_on_the_results": {"notes": ["With the coupling any gap is under 0.05 eV in this functional, so there are no band edges to tell of."]}, "run_times": {"this_property": ["r²SCAN+SOC single point with band energies (3 atoms, 7×7×7 k-mesh, with a search for the band edges over many further k-points): 25 s on 4 vCPUs (Intel Xeon)."]}}